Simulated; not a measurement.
{"formula": "SrAl2Te4", "space_group": "I422", "property": "large polarons", "method": {"name": "r²SCAN+rVV10, by Fröhlich's model and Feynman's solution of it, from the band masses, the Born charges and the vibrations at Γ, with the response to a field in r²SCAN", "program": "dft", "known_error": "In our tests on six simple semiconductors and halides, the electrons' coupling lay within 20% of the value that follows from measurements in five (listed by Devreese, arXiv:cond-mat/0004497) and was half of it in CuCl (whose measured phonon we took from memory), and holes, edges of d or f bands and compounds of Pb, Bi or Po weren't tested."}, "notes": ["Spin–orbit coupling is left out. Where an edge is made of the levels of Te, other than s levels, it can change that carrier's mass severalfold, and the other values change with the mass.", "Masses are in electron masses, at the polar phonons' energy from each band edge, and α is the Fröhlich coupling. The model leaves out short-range forces, which can trap a carrier whatever its α.", "Here k is in the reciprocal vectors of the cell that is given.", "The remaining notes are on the crystal's structure and ground state.", "The gap in r²SCAN+rVV10 is typically 20 to 30% too narrow, by our tests.", "With spin–orbit coupling a gap in r²SCAN+rVV10 is usually too narrow, so it needn't be nearer the real one than the gap without."], "caution": "Some of these results are doubtful; see the notes after them.", "structure": {"cell": {"a": 8.312, "c": 6.688}, "sites": [["Sr", "2a", 0, 0, 0], ["Al", "4c", 0, 0.5, 0], ["Te", "8j", 0.1727, 0.6727, 0.25]], "relaxed_in": "r²SCAN+rVV10", "starting_structure": "a calculated one from the Materials Project"}, "values": {"electron_frohlich_coupling": 0.876, "electron_polaron_binding_meV": 18, "electron_polaron_mass_m_e": 0.34, "hole_frohlich_coupling": null, "hole_polaron_binding_meV": null, "hole_polaron_mass_m_e": null, "mean_longitudinal_polar_phonon_meV": 21}, "ground_state": {"method": "r²SCAN+rVV10", "program": "dft", "energy_above_hull_meV_per_atom": 13, "magnetic_order": "none"}, "notes_on_the_results": {"notes": ["ε∞ is 6.60 and ε₀ is 10.9, and 1/ε∞ − 1/ε₀, as a mean over directions, is 0.0598. The longitudinal polar modes that screen most lie between 11 and 41 meV. One mean stands for them only roughly.", "Electrons, at the zone-boundary point k = (1, 0, 0): the conductivity mass is 0.30, and α uses ⟨√m⟩² = 0.30. Summed over the polar modes, α is 0.88, and with a mean phonon of 21 meV the length √(ħ/2mω) is 24.9 Å. The polaron is bound by 18.4 meV, and its mass is 0.34.", "Holes, at Γ: the conductivity mass is 0.35, and α uses ⟨√m⟩² = 0.48. Summed over the polar modes, α is 1.13, and with a mean phonon of 21 meV the length √(ħ/2mω) is 19.5 Å. The polaron is bound by 23.6 meV, and its mass is 0.47. With the band's anisotropy, the coupling is taken to add to the polaron's mass as α = 1.59 would in a round band. By direction and band, the masses run from about 0.14 to 1.3 or more, so one mass stands for them only roughly. None of these numbers for the holes counts as a value, since in r²SCAN+rVV10 another valley at a point near k = (0.28, 0.28, 0), or a flat stretch of the band, lies within 0.05 eV of their edge, and the model leaves that out.", "The remaining notes are on the crystal's structure and ground state.", "The crystal lies 13 meV per atom above another structure of this formula, one built by analogy with a form of BaAl₂Te₄, in space group P4/nbm."]}, "run_times": {"this_property": ["r²SCAN+rVV10 finite-difference Γ-point phonons with their ground state (7 atoms, 4×4×4 k-mesh): 31 s on 16 vCPUs (Intel Xeon).", "r²SCAN DFPT permittivity and Born charges with their ground state (7 atoms, 4×4×4 k-mesh, further k-points of its own for the field's response): 40 s on 4 vCPUs (Intel Xeon).", "r²SCAN+rVV10 single point with band energies, 4 runs (7 atoms, 45 k-points): from 10 s (bands at 11 k-points) to 21 s (bands at 49 k-points) on 4 vCPUs (Intel Xeon), summing to 62 s.", "Together these used 15 vCPU-minutes."]}}